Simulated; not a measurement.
{"formula": "TaVIr2", "space_group": "P4/mmm", "property": "Bader charges", "method": {"name": "r²SCAN, with Bader's analysis of the density", "program": "our DFT code", "known_error": "In our tests on over 100 crystals, our DFT code's and VASP's mean charges of an element differed by 0.01 e in the median, and by about 0.3 e at most, in perchlorates, where our DFT code's match a calculation with all the electrons."}, "notes": ["A Bader charge is not an oxidation state: in a salt it's usually smaller, and in an alloy it also counts how the atoms share the space.", "Our own script averages the atoms' charges, and gives any maximum of the density on a bond between two like atoms of a non-metal or metalloid to those atoms.", "Electrons between the atoms, as in an electride, count as an atom's unless the density has a maximum there.", "The values leave out spin–orbit coupling.", "The remaining notes are on the crystal's structure and ground state.", "r²SCAN can give a metal moments that are too large, or that the real one lacks, and can choose the wrong order."], "caution": "The crystal's structure or ground state is in some doubt; see the notes after the results.", "values": {"mean_charges_e": {"Ta": 1.25, "V": 1.26, "Ir": -1.25}, "mean_basin_volumes_Å3": {"Ta": 13.0, "V": 8.8, "Ir": 18.6}}, "structure": {"cell": {"a": 2.828, "c": 7.383}, "sites": [["Ta", "1a", 0, 0, 0], ["V", "1b", 0, 0, 0.5], ["Ir", "2h", 0.5, 0.5, 0.271]], "relaxed_in": "r²SCAN", "starting_structure": "a calculated one from the Alexandria database"}, "ground_state": {"method": "r²SCAN", "program": "our DFT code", "energy_above_hull_meV_per_atom": 36, "magnetic_order": "antiferromagnetic"}, "notes_on_the_results": {"notes": ["The remaining notes are on the crystal's structure and ground state.", "In its magnetic order, a distortion shifts atoms by up to 0.04 Å, which is averaged out in the structure that is given."]}, "run_times": {"this_property": ["Our DFT code, r²SCAN single point with Bader charges (16 atoms, 864 k-points, spin-polarised): 89 s on 16 vCPUs (AMD EPYC)."]}}